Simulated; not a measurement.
{"formula": "Tl2CrU2S6", "space_group": "C2/m", "property": "orbital make-up of the electronic states", "method": {"name": "r²SCAN+rVV10, with Löwdin's projections of the states", "program": "our DFT code", "known_error": "In our tests on 61 crystals, our DFT code and VASP agreed within 0.05 eV on a centre and 1 point on a share nine times in ten, but another choice of orbitals often changes a share by 10 to 60% of itself, and typically moves a centre by 0.1 eV, or by 0.3 for an early metal's d and 0.7 for a metal's p."}, "notes": ["Our DFT code projects the states on free atoms' orbitals, made orthogonal by Löwdin's method, and our own script averages over energy, so counts and shares are approximate.", "A shell's centre is the mean energy of the middle 80% of its filled states, over all its element's atoms, and its marks are the means around their 10% and 90% points. Its count includes its share of the bonds, so a formally empty shell has one too.", "In reality the 5f states of U are much changed by spin–orbit coupling and by correlation, which are left out, so their figures are only a rough guide.", "Densities of states are of both spins, and are converged to about 5%, except beside narrow peaks and in dips. Those at the Fermi level are averaged over about 0.1 eV, so beside a steep edge they take in its tail.", "The rest of the states lies in shells that aren't named, such as most elements' outer s, or in no orbital, as between the atoms. Most metals' empty p shells aren't projected on, so their neighbours' counts and shares take in part of that weight.", "The d shell of U is wide enough to take in part of the neighbours' states, so its weight in the filled states and at the Fermi level can be too high.", "These states are calculated without spin–orbit coupling, which would split Tl 6p.", "The remaining notes are on the crystal's structure and ground state.", "A partly filled 5f shell has several states in r²SCAN, and a calculation can end in one that is up to 0.1 eV per atom above the lowest, with another gap and another ranking of the magnetic orders.", "The ground state's moments on uranium are the spins alone, without the orbital moments that spin–orbit coupling brings. The real moments on uranium, and their order, may be quite different, or they may vanish.", "r²SCAN puts the filled 5f levels of uranium too high and the empty ones too low, which can close a gap, and then makes its magnetic order unreliable.", "Without a U, r²SCAN+rVV10 can turn an insulating sulfide or selenide with moments into a metal, as r²SCAN did GaV₄S₈ in our tests, though most such metals had no gap in HSE06 either.", "r²SCAN+rVV10 can give a metal moments that are too large, or that the real one lacks, and can choose the wrong order."], "caution": "The crystal's structure or ground state is in some doubt; see the notes after the results.", "structure": {"cell": {"a": 6.677, "b": 11.627, "c": 7.815, "beta": 107.29}, "sites": [["Tl", "4g", 0, 0.1727, 0], ["Cr", "2c", 0, 0, 0.5], ["U", "4h", 0, 0.3359, 0.5], ["S", "4i", 0.2351, 0, 0.307], ["S", "8j", 0.2191, 0.1541, 0.6917]], "relaxed_in": "r²SCAN+rVV10", "starting_structure": "a calculated one from the Alexandria database"}, "values": {"filled_shells": {"Tl 6s": {"electrons_per_atom": 1.9, "centre_eV": -5.45, "lower_mark_eV": -7.1, "upper_mark_eV": -2.2}, "Tl 6p": {"electrons_per_atom": 0.9, "centre_eV": null, "lower_mark_eV": null, "upper_mark_eV": -2.3}, "Cr 3d": {"electrons_per_atom": 4.6, "centre_eV": -3.14, "lower_mark_eV": -5.2, "upper_mark_eV": -1.7}, "U 6d": {"electrons_per_atom": 2.2, "centre_eV": null, "lower_mark_eV": null, "upper_mark_eV": -2.2}, "U 5f": {"electrons_per_atom": 3.0, "centre_eV": -0.89, "lower_mark_eV": -3.1, "upper_mark_eV": -0.2}, "S 3p": {"electrons_per_atom": 4.5, "centre_eV": -3.59, "lower_mark_eV": -5.3, "upper_mark_eV": -2.2}}, "states_at_the_fermi_level_per_eV_per_atom": 0.26, "mean_states_per_eV_per_atom_in_ranges_from_the_fermi_level": {"−1.5 to 0 eV": 0.3, "−0.3 to 0 eV": 0.35, "0 to 0.3 eV": 0.37, "0 to 1.5 eV": 0.86}, "shares_at_the_fermi_level_percent": {"U 5f": 61, "Cr 3d": 13, "S 3p": 9, "U 6d": 9, "Tl 6p": 4, "the rest": 3}, "states_at_the_fermi_level_per_eV_per_atom_of_its_element": {"Tl 6s": 0.003, "Tl 6p": 0.052, "Cr 3d": 0.37, "U 6d": 0.13, "U 5f": 0.86, "S 3p": 0.044}}, "ground_state": {"method": "r²SCAN+rVV10", "program": "our DFT code", "energy_above_hull_meV_per_atom": 99, "magnetic_order": "ferromagnetic", "kind_of_order_is_decided_in_this_method": false}, "notes_on_the_results": {"notes": ["Part of Tl 6p lies far down, among the s bands, which pull its lower mark down to −13.3 eV, and can pull its centre too, which comes out at −5.48 eV, so neither is given as a value.", "Part of U 6d lies far down, among the s bands, which pull its lower mark down to −13.5 eV, and can pull its centre too, which comes out at −5.48 eV, so neither is given as a value.", "Energies are from the Fermi level, and states are counted down to −12 eV, or −17 for Tl 6s, Tl 6p, Cr 3d, U 6d and S 3p. A shell may have gaps between its marks, so its centre is a mean and needn't be a level. Weight in a distant band can pull a mark far out, and the centre too.", "Within 1.5 eV of the Fermi level the density of states, per eV and atom and averaged over about 0.1 eV, is highest (1.93) at +1.40 eV. Unaveraged, it is under 0.002, as in a gap or a very light band, from about −1.53 to −0.63 eV.", "The remaining notes are on the crystal's structure and ground state.", "The magnetic order is undecided, since the lowest states are too close to rank with confidence.", "Spin–orbit coupling takes the ground state's density of states at the Fermi level from 0.26 to 0.48 per eV per atom."]}, "run_times": {"this_property": ["Our DFT code, r²SCAN+rVV10 single point with density of states (11 atoms, 245 k-points, 1,296-point k-mesh for the density of states, spin-polarised): 6.4 min on 16 vCPUs (Intel Xeon)."]}}